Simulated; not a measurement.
{"formula": "RbLaW2O8", "space_group": "C2/m", "property": "point defect", "of": {"defect": "Zr on La's site"}, "method": {"name": "r²SCAN supercell at one k-point, searched from several starting structures in PBEsol, relaxed in VASP, given its energies by single points in our DFT code, corrected for its size, and set against HSE06's band edges", "program": "VASP 6.6.1 for the supercells' structures, with our DFT code for their energies, our DFT code for the band edges and the permittivity, and pydefect 0.10.1 for the correction", "known_error": "Twenty donors' levels were 0.15 eV from measured ones on average, but the seven deeper than 0.1 eV were 0.4 off and the worst 1.4; formation energies were 0.5 eV off for Schottky and Frenkel pairs, nearly all in halides, and a like calculation of neutral oxygen vacancies was 0.8 eV off. All those tests but the oxygen vacancies' had VASP's energies for the supercells, and not our DFT code's. The cells weren't relaxed again in our DFT code, which would usually change the energies only slightly."}, "notes": ["Charges from +1 to −3 were calculated, in a supercell of 96 atoms whose images lie 10.9 Å apart. There, at one mean-value k-point, away from Γ, VASP relaxed 21 defect structures with PBEsol, and then, with r²SCAN, the best at each charge that the defect held. A relaxation stops, often at its first step in the second functional, once it is predicted to gain under 4 meV more in the first or 8 meV in the second, and that gain is counted. One that runs out of steps may have up to 50 meV left. The size correction (after Kumagai and Oba) uses a static permittivity of 12.3 to 14.2 by axis.", "Where Zr has a partly filled d or f shell, its levels are less sure, since r²SCAN misplaces such a shell.", "The remaining notes are on the crystal's structure and ground state.", "In a wide-gap oxide of Ti, V, Nb, Ta, Mo or W, the gap in r²SCAN is typically 0 to 15% below the measured edge of absorption, by our tests."], "caution": "Some of these results are doubtful; see the notes after them.", "structure": {"cell": {"a": 10.39, "b": 10.941, "c": 7.682, "beta": 126.03}, "sites": [["Rb", "4i", 0.1853, 0, 0.5322], ["La", "4g", 0, 0.1973, 0], ["W", "4h", 0, 0.3369, 0.5], ["W", "4i", 0.3024, 0, 0.0672], ["O", "4i", 0.0836, 0, 0.9084], ["O", "4i", 0.4859, 0, 0.6547], ["O", "8j", 0.0438, 0.2389, 0.3571], ["O", "8j", 0.1667, 0.3745, 0.0519], ["O", "8j", 0.2154, 0.3743, 0.7307]], "relaxed_in": "r²SCAN", "starting_structure": "a measured one from the Crystallography Open Database"}, "values": {"host_band_gap_eV": 5.2, "stable_charges": [1, 0, -1], "further_charges_may_be_stable": true, "transition_levels": [{"charges": "+1/0", "above_valence_band_eV": 4.44, "below_conduction_band_eV": 0.76}, {"charges": "0/-1", "above_valence_band_eV": 4.6, "below_conduction_band_eV": 0.6}], "formation_energy_with_fermi_level_at_valence_band_top_eV": {"+1": -1.89, "0": 2.54, "-1": 7.14}, "formation_energy_with_fermi_level_in_mid_gap_eV": 0.71, "growth_for_these_energies": {"favours_the_defect": "most", "chemical_potentials_from_elements_at_0_K_eV": {"Zr": -4.76, "La": -5.49}, "in_equilibrium_with": ["elemental W", "solid Rb₂W₂O₇ from the Materials Project", "solid ZrO₂ from the Materials Project", "solid RbW₃O₉"]}, "unpaired_electrons": {"+1": 0, "0": 1, "-1": 0}}, "ground_state": {"method": "r²SCAN", "program": "our DFT code", "energy_above_hull_meV_per_atom": 0, "magnetic_order": "none"}, "notes_on_the_results": {"notes": ["Aligned by the mean electrostatic potential, HSE06's valence-band top lies 0.72 eV below r²SCAN's, and its conduction-band bottom 0.46 eV above r²SCAN's, whose gap is 4.01 eV with the supercell's settings. These values leave out spin–orbit coupling, which narrows the ground state's gap by 0.08 eV. Unless it is said below, a deep level stays put while those edges move, so its depth changes by that edge's shift.", "The formation energies and levels are from single points in our DFT code with r²SCAN, at the same k-point, on the structures that VASP relaxed: the perfect cell's and the defect's at charges of +1, 0, −1, −2 and −3. The elements' energies are our DFT code's too, as the chemical potentials are. The structures, the spins, the orbitals that decide which states count and the relaxation that follows a capture are VASP's. So are r²SCAN's own gap and band edges above, and the energy by which the perfect crystal traps a carrier, which therefore compares only roughly with the energies here.", "At a charge of +1, it has 8 O at 2.21 to 2.44 Å, where La had 8 O at 2.47 to 2.57 Å. At a charge of 0, with one unpaired electron and 35% of the atoms' spin on one Zr, it has 8 O at 2.25 to 2.45 Å, where La had 8 O at 2.47 to 2.57 Å. At a charge of −1, it has 8 O at 2.12 to 2.45 Å, where La had 8 O at 2.47 to 2.57 Å. At a charge of −3, it has 6 O at 1.96 to 2.37 Å, where La had 8 O at 2.47 to 2.57 Å (of which 2 O are now 2.96 to 3.21 Å away), and lies 0.5 Å off the site.", "The following capture's numbers are only for information, and aren't settled, since the energy of one of its two charges isn't. At a charge of −3 the defect can capture a hole from the valence-band top, which frees 4.38 eV. The atoms then move, by 7.4 amu^½ Å in mass-weighted distance, and give 1.10 eV to phonons, so the emission peaks at 3.28 eV. Of that relaxation, 0.25 eV is the correction for the cell's size, mostly for the ions' polarisation beyond it. The motion and its forces are only those within the cell. By the forces that set off that motion, the phonons' mean energy is 43 meV, and so the Huang–Rhys factor is 26. That makes the band 0.51 eV wide at half its height in the cold, and 0.62 eV at 300 K. The two states' parabolas cross 2.4 eV up, which is the classical barrier to capture without light. Any error in HSE06's gap passes into these energies. This capture is at the level (−2/−3), 4.38 eV above the valence-band top and 0.82 eV below the conduction-band bottom. That isn't among the levels above, since the state at a charge of −2 misses being stable by 0.34 eV where it comes nearest. In that state, with one unpaired electron and 56% of the atoms' spin on three W, it has 6 O at 1.93 to 2.60 Å, where La had 8 O at 2.47 to 2.57 Å (of which 2 O are now 3.04 to 3.09 Å away), and lies 0.5 Å off the site.", "The charge −2 misses being stable by 0.34 eV. But its electron is taken to move with the conduction-band bottom from r²SCAN to HSE06, which adds 0.46 eV, while those at −3 aren't, in much the same structure. So it may be stable, and its energy and levels aren't settled. Whether a charge more negative than −1 is stable isn't known, since that turns on an energy that this method can't give.", "These numbers aren't settled, and are only for information. With the Fermi level at the valence-band top, the formation energy came out at 12.20 eV at a charge of −2 and 16.58 eV at −3. Counted from the valence-band top, the runs put the level (−1/−3) at 4.72 eV.", "O₂ is taken as no richer than at 1000 K and 1 bar, and all else is at 0 K. With the Fermi level less than 1.89 eV above the valence-band top its energy is below zero, so it would form until it had pushed the Fermi level back.", "By this method, the last electron at a charge of −1 is bound hardly more deeply, if at all, than one that traps itself in the perfect crystal, which gains 0.73 eV with its self-interaction avoided. So it may belong or pass to the host, and that charge may not be stable. The charge 0 is stable by only 0.08 eV, which is within this method's error, so it may not be stable at all. Each charge's spin was chosen at a k-point that splits degenerate levels, and in PBEsol unless another came close there, so a higher one may be the true one. Only the nearest neighbours are listed, so longer bonds may be left out. In such a compound of W, HSE06's gap may be too wide as well as too narrow, and the levels' depths err with it. The edges' error also passes into the formation energies of charged states, and of those with a shallow or localised carrier.", "Another form of this crystal is 2 meV per atom lower, so this one may be unstable to a distortion that this supercell can't hold."]}, "run_times": {"this_property": ["Our DFT code, r²SCAN single point (24 atoms, 3×3×3 k-mesh): 12 s on 4 vCPUs (Intel Xeon 6975P-C).", "Our DFT code, HSE06 single point with band energies (24 atoms, 16 k-points, bands at 4 k-points): 57 s on 16 vCPUs (AMD EPYC).", "Our DFT code, r²SCAN single point with band energies (24 atoms, 60 k-points, bands at 4 k-points): 9 s on 16 vCPUs (Intel Xeon).", "Our DFT code, r²SCAN DFPT Γ-point phonons, permittivity and Born charges with their ground state (24 atoms, 3×3×3 k-mesh, further k-points of its own for the field's response): 6 s on one H100 GPU.", "pydefect, finite-size charge corrections, 24 runs: 2 to 4 s each on 4 vCPUs, summing to 59 s.", "Our DFT code, r²SCAN single point, 6 runs (96 atoms, 1 k-point): from 69 s to 4.0 min (spin-polarised, charged cell) on 4 vCPUs (Intel Xeon), summing to 13 min.", "Its runs, timed or not, include those on the perfect crystal, and any on an element, but not those behind its hull of competing phases."]}}